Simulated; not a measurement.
{"material": "amorphous SiO₂/largely crystalline HfO₂ with an oxide layer of Ac, at 3.6×10¹⁴ cations/cm²", "family": "thinner and thicker dipole layers between amorphous silica and largely crystalline hafnia", "design": {"dopant": "Ac", "codopant": null, "share": 50, "cations": 4}, "added_cations_1e14_per_cm2": {"Ac": 3.63}, "method": "Learned potentials made this structure. NEP89 quenched the two films, and PET-MAD relaxed them, and then, with every mass set to 25 u, melted the middle of the stack at 5000 K, held it at 3200 K for 4.5 ps, cooled it to 1400 K in 9 ps and then to 100 K, and relaxed it. r²SCAN at 500 eV (PAW, Γ point, dipole correction) then relaxed it for up to 12 steps, towards 0.12 eV/Å. Atoms tagged 0 stayed where the potentials put them, and those tagged 2 moved as one body. The undoped stacks' and crystalline oxides' values were calculated beforehand in the DFT code, with the same PAW files. A threshold shift is the vacuum step of a blank, which is the same stack with a layer of HfO₂, less this stack's. The blank's layer has as many cations as this one. What HSE06 adds to the blank is taken from a blank with eight. No cell was tested for whether bonds still join the silica to the hafnia.", "check_against_measurements": "At this dose the method failed its check. With La, Al and Y, mean shifts from the blank were 0.165 V off, where predicting no shift gives 0.166, though the three came out in the measured order. From the stack with no layer, which wasn't the check's zero, they were 0.05 V off. The measured values were interpolated or scaled from other doses, and the other elements and quantities are unchecked at this one. No measured shift was compared for Ac.", "limits": "There is no silicon channel, gate metal or fixed charge, and the layer was put at the interface by hand. The potentials have no explicit long-range electrostatics. PET-MAD's energies favour large dipoles more than r²SCAN's do, so it probably exaggerates differences between layers. The slab's free faces can set its gap. The melt's height is fixed by an assumed volume for each oxide, which the added thickness mostly repeats.", "note": "This is one small glass. Its step scatters from glass to glass by 0.6 to 1.2 V, depending on the layer, so only the mean of many is a prediction. A state's shares are as the DFT code divides it among the atoms, and another division would give other shares.", "zero_of_the_shifts": "The blank only adds HfO₂ to HfO₂, which should shift nothing, yet its vacuum step lies 0.21 ± 0.05 V from that of the stack with no layer, for an unknown cause. So the zero of these shifts is unsure by about that much, and those from the blank were mostly more negative than the measured ones.", "threshold_shift_of_all_cells_V": {"mean": -0.321, "standard_error": 0.074, "cells": 128, "mean_from_the_stack_with_no_layer": -0.108}, "r2SCAN": {"vacuum_step_hafnia_less_silica_eV": -1.828, "slab_gap_eV": 3.961, "highest_filled_state_shares": {"O": 0.91, "Si": 0.03, "Hf": 0.02, "Ac": 0.04}, "lowest_empty_state_shares": {"O": 0.39, "Si": 0.0, "Hf": 0.61, "Ac": 0.0}, "threshold_shift_V": 0.911, "largest_force_left_eV_per_angstrom": 0.115, "dopants": {"Ac": {"effective_coordination_number": 5.44, "oxygen_bond_angstrom": 2.5, "share_of_its_oxygens_on_Si": 0.26, "share_of_its_oxygens_on_Hf": 0.83}}, "Si_O_Si_bridges": 45, "oxygens_on_one_Si": 6, "O_O_bonds": 0}, "structure_from_the_learned_potentials": {"cell_angstrom": [10.5, 10.5, 28.0], "elements": "O Si O O O O O O Si Si O O O Si O O O Si O O Si O O O Si Si O Si Si Si Si O O O O O O Si Si O Si O Si O O O O O Si Si O O O Si O O O Si O O Si O Si O O Si Si O O O O O Hf O O O Hf O O O O O O O O O Hf O Hf O O O O O O O Hf O O O O O Hf O Hf O O O Hf O Hf Hf Hf O O O Hf O Hf Hf O O O Hf Hf O Hf O Hf O O Hf O O O Hf O Hf Hf Hf O Hf O O O O Ac O Ac O O Ac Ac O", "tags": "1100001100011111010100011011000110001000100101011100010010010101011010002121112222112222121221221112211112122222121211112112212221221111121221111111111111", "positions_angstrom": [[9.896, 8.607, 10.15], [0.789, 1.079, 9.234], [7.84, 9.416, 5.618], [8.157, 5.403, 7.407], [1.144, 0.239, 5.864], [3.814, 4.537, 5.605], [7.444, 8.716, 10.11], [7.069, 0.756, 9.489], [5.002, 1.686, 6.14], [2.759, 5.348, 6.567], [5.724, 2.92, 5.394], [3.262, 1.4, 11.745], [4.953, 9.478, 9.906], [4.746, 9.227, 11.482], [5.455, 0.069, 12.075], [5.332, 7.776, 11.866], [7.448, 3.324, 8.915], [8.902, 5.419, 11.374], [1.737, 1.59, 7.986], [7.547, 6.458, 11.101], [8.158, 5.497, 5.779], [0.932, 2.723, 5.666], [3.029, 6.828, 5.986], [9.228, 4.85, 9.887], [8.354, 10.079, 13.311], [9.995, 9.21, 8.67], [9.772, 6.746, 11.682], [10.316, 1.351, 12.029], [6.322, 9.556, 6.184], [4.019, 7.942, 6.602], [8.679, 4.283, 8.457], [5.255, 5.77, 9.99], [8.467, 8.652, 12.538], [1.177, 5.092, 6.466], [6.14, 9.698, 7.801], [0.122, 8.522, 5.621], [10.477, 2.32, 13.314], [4.744, 5.787, 8.464], [5.435, 4.437, 5.848], [9.903, 0.354, 8.719], [5.874, 6.318, 11.402], [5.652, 0.36, 5.523], [0.051, 3.935, 6.244], [5.303, 2.459, 13.1], [9.838, 3.474, 7.639], [5.356, 2.342, 10.4], [8.956, 8.503, 7.657], [1.832, 0.066, 9.969], [2.322, 0.106, 11.498], [6.308, 2.133, 9.07], [4.578, 7.365, 8.038], [5.369, 8.294, 5.77], [9.338, 4.465, 5.29], [8.659, 8.0, 11.053], [8.583, 6.984, 5.379], [2.973, 9.179, 6.511], [0.203, 1.955, 10.548], [1.333, 9.26, 6.468], [5.412, 1.902, 7.685], [5.758, 5.326, 12.611], [9.041, 8.372, 6.035], [3.156, 9.26, 11.891], [1.845, 1.586, 6.367], [8.822, 0.707, 12.203], [5.596, 4.886, 7.411], [4.895, 1.613, 11.821], [6.467, 9.753, 9.355], [3.397, 1.702, 5.957], [0.95, 0.178, 12.385], [3.217, 5.222, 8.15], [0.969, 8.95, 8.025], [6.674, 5.241, 5.15], [6.511, 7.778, 22.424], [2.234, 7.727, 15.921], [10.467, 6.04, 22.797], [9.46, 0.904, 17.014], [5.513, 7.975, 18.777], [9.29, 2.489, 19.182], [2.409, 9.536, 22.844], [5.214, 9.527, 22.794], [2.728, 4.28, 21.02], [0.008, 4.291, 20.834], [0.907, 5.439, 14.195], [4.099, 2.621, 19.018], [2.41, 6.03, 22.838], [7.983, 0.781, 21.033], [6.509, 0.779, 22.42], [7.655, 9.532, 22.85], [0.32, 4.082, 18.751], [0.014, 0.782, 20.837], [9.75, 7.685, 16.862], [10.46, 2.543, 22.788], [2.733, 0.781, 21.029], [1.78, 4.82, 17.665], [5.264, 7.772, 20.835], [7.986, 7.785, 21.039], [2.852, 9.372, 17.24], [7.002, 4.434, 17.275], [6.621, 2.571, 18.976], [5.257, 4.277, 20.828], [2.403, 2.535, 22.839], [6.56, 9.68, 18.65], [5.42, 0.845, 18.619], [9.36, 9.518, 19.206], [0.014, 1.164, 15.248], [0.016, 7.797, 20.844], [1.281, 9.756, 18.428], [7.98, 4.287, 21.027], [3.848, 6.03, 21.311], [7.651, 2.532, 22.839], [9.098, 6.035, 21.323], [1.26, 4.284, 22.417], [10.02, 4.119, 14.422], [5.263, 0.774, 20.833], [9.564, 4.16, 17.251], [5.213, 6.023, 22.789], [5.374, 4.182, 18.624], [9.602, 9.977, 14.447], [0.128, 7.932, 18.712], [8.518, 5.948, 17.137], [5.208, 2.53, 22.786], [8.545, 2.716, 15.27], [7.098, 10.181, 14.258], [1.266, 7.785, 22.427], [1.26, 0.784, 22.422], [4.412, 6.042, 19.062], [3.849, 9.531, 21.316], [7.656, 6.028, 22.848], [9.093, 2.536, 21.314], [7.05, 7.196, 17.696], [10.465, 9.543, 22.808], [3.844, 2.531, 21.309], [1.289, 2.294, 18.533], [6.659, 1.203, 16.927], [4.026, 9.5, 19.182], [8.042, 2.617, 17.428], [1.613, 0.246, 15.923], [6.506, 4.28, 22.416], [0.01, 0.741, 18.778], [9.102, 9.536, 21.328], [2.734, 7.783, 21.032], [3.099, 6.278, 17.229], [2.005, 7.372, 18.476], [0.81, 2.96, 15.564], [8.77, 4.4, 12.611], [8.752, 5.684, 15.154], [2.854, 2.582, 16.687], [4.427, 7.952, 17.109], [0.377, 7.602, 14.425], [4.336, 4.572, 16.853], [9.621, 6.063, 19.057], [6.595, 3.917, 14.206], [7.676, 9.563, 16.468], [4.057, 0.489, 17.106]]}, "structure_after_r2SCAN": {"cell_angstrom": [10.5, 10.5, 28.0], "elements": "O Si O O O O O O Si Si O O O Si O O O Si O O Si O O O Si Si O Si Si Si Si O O O O O O Si Si O Si O Si O O O O O Si Si O O O Si O O O Si O O Si O Si O O Si Si O O O O O Hf O O O Hf O O O O O O O O O Hf O Hf O O O O O O O Hf O O O O O Hf O Hf O O O Hf O Hf Hf Hf O O O Hf O Hf Hf O O O Hf Hf O Hf O Hf O O Hf O O O Hf O Hf Hf Hf O Hf O O O O Ac O Ac O O Ac Ac O", "tags": "1100001100011111010100011011000110001000100101011100010010010101011010002121112222112222121221221112211112122222121211112112212221221111121221111111111111", "positions_angstrom": [[9.893, 8.639, 10.143], [0.777, 1.102, 9.191], [7.84, 9.416, 5.618], [8.157, 5.403, 7.407], [1.144, 0.239, 5.864], [3.814, 4.537, 5.605], [7.428, 8.763, 10.049], [7.066, 0.803, 9.484], [5.002, 1.686, 6.14], [2.759, 5.348, 6.567], [5.724, 2.92, 5.394], [3.249, 1.58, 11.657], [4.928, 9.643, 9.911], [4.738, 9.402, 11.493], [5.416, 0.242, 12.105], [5.338, 7.942, 11.805], [7.448, 3.324, 8.915], [8.877, 5.491, 11.323], [1.737, 1.59, 7.986], [7.529, 6.553, 11.055], [8.158, 5.497, 5.779], [0.932, 2.723, 5.666], [3.029, 6.828, 5.986], [9.222, 4.914, 9.846], [8.448, 10.234, 13.129], [9.995, 9.21, 8.67], [9.756, 6.809, 11.624], [10.302, 1.566, 11.843], [6.322, 9.556, 6.184], [4.019, 7.942, 6.602], [8.679, 4.283, 8.457], [5.258, 5.827, 9.977], [8.47, 8.762, 12.448], [1.177, 5.092, 6.466], [6.14, 9.698, 7.801], [0.122, 8.522, 5.621], [10.481, 2.576, 13.056], [4.744, 5.787, 8.464], [5.435, 4.437, 5.848], [9.903, 0.354, 8.719], [5.845, 6.463, 11.362], [5.652, 0.36, 5.523], [0.051, 3.935, 6.244], [5.147, 2.649, 13.182], [9.838, 3.474, 7.639], [5.396, 2.455, 10.43], [8.956, 8.503, 7.657], [1.777, 0.096, 9.988], [2.337, 0.273, 11.478], [6.293, 2.168, 9.082], [4.578, 7.365, 8.038], [5.369, 8.294, 5.77], [9.338, 4.465, 5.29], [8.623, 8.05, 11.005], [8.583, 6.984, 5.379], [2.973, 9.179, 6.511], [0.233, 2.113, 10.377], [1.333, 9.26, 6.468], [5.412, 1.902, 7.685], [5.655, 5.518, 12.583], [9.041, 8.372, 6.035], [3.144, 9.426, 11.91], [1.845, 1.586, 6.367], [8.873, 0.815, 11.958], [5.596, 4.886, 7.411], [4.875, 1.796, 11.868], [6.449, 9.818, 9.347], [3.397, 1.702, 5.957], [0.978, 0.452, 12.382], [3.217, 5.222, 8.15], [0.969, 8.95, 8.025], [6.674, 5.241, 5.15], [6.943, 8.116, 21.941], [2.648, 7.917, 15.385], [10.899, 6.377, 22.315], [9.932, 1.203, 16.535], [5.857, 8.29, 18.306], [9.742, 2.838, 18.712], [2.841, 9.874, 22.362], [5.646, 9.865, 22.311], [3.16, 4.618, 20.538], [0.44, 4.629, 20.351], [1.104, 5.545, 13.853], [4.48, 2.95, 18.535], [2.842, 6.368, 22.356], [8.416, 1.119, 20.55], [6.942, 1.116, 21.938], [8.088, 9.87, 22.368], [0.768, 4.396, 18.229], [0.447, 1.12, 20.354], [10.172, 7.986, 16.457], [10.892, 2.881, 22.305], [3.166, 1.118, 20.547], [2.233, 5.113, 17.151], [5.697, 8.11, 20.353], [8.418, 8.123, 20.557], [3.262, 9.646, 16.665], [7.441, 4.78, 16.985], [6.996, 2.894, 18.593], [5.689, 4.615, 20.345], [2.836, 2.872, 22.357], [6.916, 9.985, 18.324], [5.782, 1.155, 18.166], [9.8, 9.852, 18.73], [0.501, 1.22, 14.728], [0.448, 8.134, 20.362], [1.675, 10.078, 17.841], [8.412, 4.624, 20.545], [4.28, 6.367, 20.828], [8.083, 2.87, 22.356], [9.53, 6.373, 20.841], [1.692, 4.622, 21.934], [10.177, 4.309, 14.292], [5.695, 1.112, 20.35], [10.03, 4.491, 16.682], [5.645, 6.361, 22.307], [5.755, 4.493, 18.182], [9.76, 10.136, 14.175], [0.59, 8.268, 18.24], [8.909, 6.286, 16.758], [5.641, 2.868, 22.304], [8.594, 3.101, 15.016], [7.234, 10.405, 14.096], [1.698, 8.123, 21.945], [1.693, 1.122, 21.939], [4.801, 6.353, 18.595], [4.282, 9.869, 20.833], [8.088, 6.366, 22.366], [9.526, 2.874, 20.831], [7.451, 7.528, 17.321], [10.898, 9.881, 22.326], [4.276, 2.869, 20.827], [1.728, 2.617, 18.021], [7.066, 1.482, 16.597], [4.395, 9.813, 18.714], [8.418, 2.907, 17.043], [2.13, 0.362, 15.291], [6.938, 4.617, 21.933], [0.469, 1.083, 18.283], [9.534, 9.873, 20.845], [3.166, 8.121, 20.55], [3.514, 6.591, 16.669], [2.462, 7.72, 17.942], [1.101, 3.032, 15.184], [8.724, 4.497, 12.542], [9.038, 6.079, 14.799], [3.282, 2.876, 16.072], [4.848, 8.265, 16.591], [0.62, 7.725, 13.948], [4.824, 4.866, 16.299], [10.078, 6.359, 18.607], [6.602, 4.22, 14.21], [8.154, 9.822, 16.229], [4.425, 0.805, 16.649]]}, "run_times": ["melt and quench of 2 cells with the learned potential PET-MAD, 64 runs (154 atoms): 1,925 to 4,629 s each on 4 vCPUs (AMD EPYC, Intel Xeon).", "r²SCAN relaxation, 128 runs (154 atoms): 229 to 1,231 s each on 16 vCPUs (AMD EPYC, Intel Xeon).", "HSE06 single point, 4 runs (154 atoms): 626 to 1,275 s each on 16 vCPUs (AMD EPYC)."]}